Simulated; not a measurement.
{"formula": "LaAc3Al4O12", "space_group": "R-3m", "property": "spin–orbit splittings at the band edges", "method": {"name": "r²SCAN with spin–orbit coupling", "program": "dft", "known_error": "In our tests on 11 semiconductors with no atom heavier than tellurium, r²SCAN's split-off energies were typically 5% under the measured ones (in Carrier and Wei, arXiv:cond-mat/0403409), while its gaps are usually too narrow, and its spin splittings have had only one test against measurement (Sakano et al., arXiv:1205.3005)."}, "notes": ["The bands, and so the gap, were made self-consistent with spin–orbit coupling, with no atom moved.", "The crystal has an inversion, which with time reversal keeps every level twofold, so no band's spins are split.", "The remaining notes are on the crystal's structure and ground state.", "The gap in r²SCAN is typically 20 to 30% too narrow, by our tests.", "With spin–orbit coupling a gap in r²SCAN is usually too narrow, so it needn't be nearer the real one than the gap without."], "caution": "Some of these results are doubtful; see the notes after them.", "values": {"r²SCAN_gap_without_the_coupling_eV": 4.5, "r²SCAN_gap_with_the_coupling_eV": 4.36, "valence_top_at": "Γ", "conduction_bottom_at": "Γ", "valence_spin_splitting_meV": 0, "valence_spin_splitting_coefficient_α_eV_Å": 0, "conduction_spin_splitting_meV": 0, "conduction_spin_splitting_coefficient_α_eV_Å": 0}, "structure": {"cell": {"a": 5.437, "c": 26.627}, "sites": [["La", "3a", 0, 0, 0], ["Al", "6c", 0, 0, 0.1246], ["Al", "6c", 0, 0, 0.3746], ["Ac", "3b", 0, 0, 0.5], ["Ac", "6c", 0, 0, 0.2505], ["O", "9d", 0.5, 0, 0.5], ["O", "9e", 0.5, 0, 0], ["O", "18h", 0.1657, 0.8343, 0.0825]], "relaxed_in": "r²SCAN", "starting_structure": "a guess, made by putting other elements into another crystal's structure, and relaxing or resizing it with learned potentials"}, "ground_state": {"method": "r²SCAN", "program": "dft", "energy_above_hull_meV_per_atom": 4, "magnetic_order": "none"}, "notes_on_the_results": {"notes": ["Without the coupling, the valence edge at Γ has three levels within 10 meV. With it, the second pair of levels there lies 15 meV lower than the first, and the third 178 meV lower. The closest fit to one threefold level has a split-off energy of 170 meV. That doesn't count as a value, since without the coupling another level lies only 25 meV beyond them, and may be among those pairs.", "Without the coupling, the conduction edge isn't a threefold level that lies clear of the other bands, so it gets no split-off energy."]}, "run_times": {"this_property": ["r²SCAN+SOC single point with band energies (20 atoms, 49 k-points, with a search for the band edges over many further k-points): 3.8 min on 16 vCPUs (Intel Xeon)."]}}